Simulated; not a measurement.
{"formula": "Ti2CoRh2CuAl2", "space_group": "P-4m2", "property": "magnetic ground state among collinear orders", "method": {"name": "r²SCAN", "program": "dft", "known_error": "On metals of V to Ni other than oxides and halides in our tests, it told rightly whether a magnet has a net moment or is an antiferromagnet in 82 of 96, made strong magnets' net moments 14% too large on average, and gave moments to 13 of 22 that have no magnetic order. Its competing phases and elements may have used any of our builds. Put on one zero, their energies agreed within 0.13 meV per atom in nine of ten, but about one magnetic run in fifty ended in another state."}, "notes": ["The moments are spins alone, and a site's is that within a sphere whose radius is about 0.4 of its atom's shortest bond.", "A label such as Rh2 counts that element's sites, in the structure's order.", "r²SCAN puts the magnetic metals Cr, Fe and Co too low in energy beside many of their compounds, so one that has been made can seem unstable, most of all where that element is among its competing phases.", "Plain r²SCAN's moments in the antiferromagnetic metals that we tested were about right where the measured ones are large, but 1 to 2 μB too high where those are about 2 μB or less. Plain r²SCAN also gives moments, small or large, to many metals that have no magnetic order."], "caution": "Some of these results are doubtful; see the notes after them.", "values": {"magnetic_order": "antiferromagnetic", "kind_of_order_is_decided_in_this_method": true, "net_moment_μB_per_formula_unit": 0.0, "site_moments_μB": {"Co": [1.48, -1.48], "Rh2": [0.11, -0.11]}, "list_of_orders": [{"order": "the ground state's order (spins opposed in all of the Co–Co pairs at 4.25 Å and none at 6.03 Å)", "energy_meV_per_magnetic_atom": -16.4}, {"order": "parallel spins", "energy_meV_per_magnetic_atom": 0}, {"order": "spins opposed in all of the Co–Co pairs at 4.25 Å and all at 6.03 Å", "energy_meV_per_magnetic_atom": 46}, {"order": "spins opposed in none of the Co–Co pairs at 4.25 Å and all at 6.03 Å", "energy_meV_per_magnetic_atom": 63}]}, "structure": {"cell": {"a": 4.245, "c": 6.03}, "sites": [["Ti", "2g", 0, 0.5, 0.2447], ["Co", "1a", 0, 0, 0], ["Rh", "1b", 0.5, 0.5, 0], ["Rh", "1d", 0, 0, 0.5], ["Cu", "1c", 0.5, 0.5, 0.5], ["Al", "2g", 0, 0.5, 0.7512]], "relaxed_in": "r²SCAN", "starting_structure": "a calculated one from the Open Quantum Materials Database"}, "ground_state": {"method": "r²SCAN", "program": "dft", "energy_above_hull_meV_per_atom": 16}, "notes_on_the_results": {"notes": ["By their coarse meshes of k-points, the list's energies can be several meV off.", "Spins are opposed in all of the Co–Co pairs at 4.25 Å and in none at 6.00 Å. The spins form alternating (110) layers, 3.0 Å apart.", "This is the lowest state found from seven collinear starts. The list's distances and energies, per Co, are from rougher runs with fewer k-points, on the structure relaxed from parallel spins. With the full k-points, and relaxed only where that promised a gain, this state lies 19.0 meV per Co below parallel spins. Relaxing this order promised next to no gain, so its structure is the one to which the parallel start relaxed. The list leaves out further states, from +101 up."]}}